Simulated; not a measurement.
{"molecule": "Y(EtCp)2", "what": "The cross section and rate for the ionisation of bis(ethylcyclopentadienyl)yttrium by electrons, with its polarisability, in the gas", "formula": "C14H18Y", "ligands": {"EtCp": "ethylcyclopentadienyl"}, "about": "Each species is calculated as one molecule in vacuum, in its lowest form found. Molecules are chosen to fill series, and some have never been made.", "series": ["The ions of M(EtCp)2, in the gas", "The ions of YX2, in the gas", "The ions of Y(EtCp)ₙ, in the gas"], "method": {"structure": "The lowest form found of the neutral, a doublet, from starts that the learned potential OrbMol-v2 proposed. It was relaxed in ωB97X-D3(BJ), in PySCF.", "cross_section": "The binary-encounter-Bethe (BEB) model of Kim and Rudd (Phys. Rev. A 50, 3954), a formula with no fitted constant, on the binding and kinetic energies of Hartree–Fock orbitals from PySCF 2.15.1. Those are in def2-TZVP. The level with the largest share (88%) of the orbital that ωB97X-D3(BJ)'s ion lacks is moved to ωB97M-V's vertical ionisation energy, as is any that lies above that, and the others keep Hartree–Fock's energies, which are often too deep. The rates depend strongly on those levels, so they're rougher than the peak. It's the total over all the ions that a collision gives, but leaves out excitation followed by autoionisation. Orbitals of like energies are listed together. Atoms beyond Ne have that basis uncontracted, and SBKJC core potentials, after Huo and Kim (Chem. Phys. Lett. 319, 576). Ionisation from those cores is left out.", "on_G₀W₀'s_levels": "The same sum, on ωB97X-D3(BJ)'s orbitals in that basis, with their binding energies from PySCF's G₀W₀ (density-fitted, by analytic continuation), and with no level moved. Each estimates a band of the photoelectron spectrum, without spin–orbit coupling, though beyond about 20 eV a real band often breaks up into satellites. Levels that DFT puts deeper than 40 eV only keep DFT's energies, and are marked so. A level's make-up is Löwdin's, in the free atoms' orbitals. Each spin has levels of its own, which only roughly stand for the ion's multiplets.", "dipole_and_polarisability": "ωB97M-V without its VV10 term, in PySCF, with all electrons in x2c-TZVPPall and diffuse functions. The polarisability is the electronic part alone, from the dipole in small static fields."}, "checks_against_measurements": ["On 1 measured peak cross section of a transition metal's compound, BEB on Hartree–Fock's levels is off by 0.30 Å² (2.0%), but that is too few to judge. BEB on G₀W₀'s levels is off by 9.7%.", "The rates, and the cross sections away from the peak, aren't checked.", "On 23 measured first photoelectron bands of transition metals' compounds (mostly closed shells), G₀W₀ is off by a mean of 0.25 eV (2.6%) and at most 0.7 eV, which passes the limit of 5% that was set beforehand. Their deeper levels aren't checked.", "On 16 measured polarisabilities (of hydrides, halides, three metallocenes and OsO4), ωB97M-V is off by a mean of 0.31 Å³ (3.6%), which passes the limit of 6% that was set beforehand, as do its trends. It had no case like this one, so this counts as unchecked."], "vertical_ionisation_energy_eV": {"ωB97M-V": 4.54, "PBE0-D3(BJ)": 4.58, "r²SCAN-D4": 4.63, "B2GP-PLYP-D3(BJ)": 4.57}, "Hartree–Fock_orbitals_[binding_eV,kinetic_eV,electrons]": [[4.7, 11.2, 1, "moved to the ionisation energy"], [8.6, 29.9, 2], [8.8, 29.2, 4], [9.3, 28.2, 2], [13.2, 32.0, 4], [13.5, 34.9, 6], [13.8, 30.0, 2], [14.4, 31.9, 4], [14.5, 34.5, 4], [14.9, 32.2, 6], [15.2, 32.5, 2], [16.0, 29.3, 4], [16.9, 24.9, 4], [18.6, 29.9, 4], [19.7, 32.4, 4], [20.3, 34.9, 4], [23.1, 36.0, 4], [26.0, 40.6, 8], [28.7, 36.2, 4], [31.7, 39.4, 4], [35.2, 35.5, 5], [35.9, 33.8, 1], [60.3, 24.3, 2], [305.7, 435.9, 28]], "BEB_cross_section_Å²": {"8 eV": 2.54, "10 eV": 4.29, "12 eV": 6.37, "15 eV": 9.49, "20 eV": 16.5, "30 eV": 26.9, "50 eV": 35.3, "70 eV": 36.7, "100 eV": 35.4, "200 eV": 27.7, "500 eV": 16.1, "1000 eV": 9.72}, "its_peak": {"eV": 70, "Å²": 36.7}, "BEB_rate_coefficient_for_Maxwellian_electrons_m³_per_s": {"kT = 2 eV": {"value": 6.7e-15, "with_the_methods'_highest_and_lowest_ionisation_energies": [6.3e-15, 6.7e-15]}, "kT = 3 eV": {"value": 2.3e-14, "with_the_methods'_highest_and_lowest_ionisation_energies": [2.2e-14, 2.3e-14]}, "kT = 5 eV": {"value": 8.2e-14, "with_the_methods'_highest_and_lowest_ionisation_energies": [8.1e-14, 8.2e-14]}, "kT = 10 eV": {"value": 3.1e-13, "with_the_methods'_highest_and_lowest_ionisation_energies": [3e-13, 3.1e-13]}}, "on_G₀W₀'s_levels": {"G₀W₀_levels_[binding_eV,kinetic_eV,electrons,make-up]": [[4.7, 15.1, 1, "49% Y 5s, 40% Y 4d"], [8.3, 31.6, 2, "89% C 2p"], [8.5, 31.1, 4, "88% C 2p"], [8.8, 29.9, 2, "84% C 2p"], [12.1, 34.6, 7, "69% C 2p, 28% H 1s"], [12.3, 34.7, 3, "74% C 2p, 23% H 1s"], [12.6, 31.9, 2, "79% C 2p"], [13.1, 34.2, 8, "75% C 2p, 22% H 1s"], [13.4, 34.0, 4, "72% C 2p, 24% H 1s"], [13.5, 28.9, 2, "79% C 2p"], [13.6, 32.6, 2, "74% C 2p, 22% H 1s"], [14.5, 29.9, 4, "72% C 2p, 22% H 1s"], [15.4, 25.5, 4, "66% C 2p, 28% H 1s"], [16.6, 31.5, 4, "64% C 2p, 21% H 1s"], [17.4, 31.8, 4, "53% C 2p, 26% H 1s"], [17.8, 35.4, 4, "52% C 2p, 22% C 2s"], [20.3, 36.9, 4, "38% C 2s, 31% C 2p"], [22.1, 41.3, 8, "53% C 2s, 29% C 2p"], [24.6, 36.9, 4, "58% C 2s, 20% H 1s"], [26.5, 39.8, 4, "62% C 2s"], [31.3, 35.3, 6, "94% Y 4p"], [53.2, 24.5, 2, "96% Y 4s", "DFT's"], [279.6, 435.4, 28, "99% C 1s", "DFT's"]], "BEB_cross_section_Å²": {"8 eV": 1.9, "10 eV": 3.89, "12 eV": 6.0, "15 eV": 10.7, "20 eV": 19.4, "30 eV": 31.6, "50 eV": 40.8, "70 eV": 42.2, "100 eV": 40.3, "200 eV": 31.2, "500 eV": 18.0, "1000 eV": 10.9}, "its_peak": {"eV": 68, "Å²": 42.2}, "BEB_rate_coefficient_for_Maxwellian_electrons_m³_per_s": {"kT = 2 eV": 5.7e-15, "kT = 3 eV": 2.2e-14, "kT = 5 eV": 8.9e-14, "kT = 10 eV": 3.5e-13}, "agreement": "Its first level, at 4.73 eV, is 4% above ωB97M-V's vertical ionisation energy. Its peak is 15% above that on Hartree–Fock's levels, and its rate at kT = 3 eV is 4% below theirs."}, "in_ωB97M-V": {"dipole_moment_D": 0.51, "mean_polarisability_Å³": 39.2}, "atoms_in_ωB97X-D3(BJ)_Å": "Y 0.000 0.000 0.000; C 0.702 0.298 2.497; C 1.817 -0.312 1.863; C 2.405 -1.670 2.169; C 1.420 -2.660 2.789; C 2.344 0.632 0.943; C 1.572 1.819 1.018; C 0.553 1.611 1.977; H 0.080 -0.154 3.271; H 2.834 -2.093 1.246; H 3.259 -1.533 2.857; H 0.542 -2.813 2.141; H 1.896 -3.640 2.953; H 1.054 -2.304 3.765; H 3.218 0.476 0.309; H 1.741 2.732 0.445; H -0.209 2.334 2.274; C 0.617 -2.358 -0.938; C 1.265 -1.433 -1.798; C 2.751 -1.319 -2.029; C 3.226 -2.212 -3.181; C 0.250 -0.726 -2.497; C -1.012 -1.218 -2.074; C -0.786 -2.230 -1.111; H 1.121 -3.070 -0.282; H 3.288 -1.592 -1.106; H 3.014 -0.269 -2.244; H 2.720 -1.941 -4.121; H 2.997 -3.270 -2.974; H 4.313 -2.120 -3.336; H 0.421 0.044 -3.252; H -1.985 -0.880 -2.433; H -1.552 -2.816 -0.599", "run_times": ["ωB97X-D3(BJ) relaxations of a neutral species, with its vibrations, and its single points in four functionals and with spin–orbit coupling, and its ions at that structure, its Hartree–Fock orbitals and its dipole in small fields, in PySCF (33 atoms): 9,695 s on 16 vCPUs (Intel Xeon).", "ωB97X-D3(BJ) single points of a neutral and its cation, with the neutral's Hartree–Fock orbitals and G0W0 levels, in PySCF (33 atoms): 1,657 s on 32 vCPUs (Intel Xeon)."]}